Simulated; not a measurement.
{"formula": "Tb2O(SeO3)2", "space_group": "P4_2/ncm", "property": "electric field gradients and quadrupole couplings", "method": {"name": "r²SCAN", "program": "our DFT code", "known_error": "In our tests on 74 crystals, 83 quadrupole couplings of various elements lay typically 10% from the measured ones, and within 25% four times in five, though small ones can be far off."}, "notes": ["The gradients are for atoms at rest. Vzz is the tensor's principal value of largest size. A coupling is the size of eQVzz/h, for the isotope's tabulated quadrupole moment Q (Stone, IAEA, INDC(NDS)-0833, 2021). A site's number counts its element's sites in the structure's order.", "Any hyperfine field from the 4f moments of Tb is left out.", "The remaining notes are on the crystal's structure and ground state.", "Tb is calculated as trivalent, with its 4f electrons held in the core, so their moment and levels are left out. Its PAW file is pslibrary's, regenerated with an added f projector that was set by agreement with VASP.", "Tb's filled 4f level can really lie above the anions' bands, and narrow the gap greatly.", "The gap in r²SCAN is usually too narrow, unless a real 4f level lies inside it."], "caution": "Some of these results are doubtful; see the notes after them.", "structure": {"origin_choice": 2, "cell": {"a": 10.602, "c": 5.218}, "sites": [["Tb", "8g", 0.1279, 0.8721, 0.5], ["Se", "8i", 0.128, 0.128, 0.0353], ["O", "4b", 0.75, 0.25, 0.75], ["O", "8i", 0.0648, 0.0648, 0.3079], ["O", "16j", 0.0024, 0.6794, 0.6269]], "relaxed_in": "r²SCAN", "starting_structure": "a measured one from the Crystallography Open Database"}, "values": {"sites": {"Tb": {"Vzz_1e21_V_per_m2": null}, "Se": {"Vzz_1e21_V_per_m2": -35.8, "asymmetry": 0.03}, "O1": {"Vzz_1e21_V_per_m2": -2.63, "asymmetry": 0.0, "Vzz_axis": "along c", "isotope": "17O", "quadrupole_coupling_size_MHz": 1.63, "highest_NQR_line_MHz": 0.489}, "O2": {"Vzz_1e21_V_per_m2": 14.6, "asymmetry": 0.19, "Vzz_axis": "towards a neighbouring Se", "isotope": "17O", "quadrupole_coupling_size_MHz": 9.03, "highest_NQR_line_MHz": 2.69}, "O3": {"Vzz_1e21_V_per_m2": 14.6, "asymmetry": 0.29, "Vzz_axis": "towards a neighbouring Se", "isotope": "17O", "quadrupole_coupling_size_MHz": 9.05, "highest_NQR_line_MHz": 2.67}}}, "ground_state": {"method": "r²SCAN", "program": "our DFT code", "energy_above_hull_meV_per_atom": 0, "magnetic_order_without_4f_moments": "none"}, "notes_on_the_results": {"notes": ["In 10²¹ V/m², Vzz comes out as −20.8 (asymmetry 0.82) at Tb. That isn't given as a value, since the 4f electrons are frozen as a round shell, which leaves out their own gradient.", "By Löwdin's projections, O1's p orbital along the axis of Vzz holds 1.68 electrons, and the two across it 1.65 each on average; O2's p orbital along the axis of Vzz holds 1.40 electrons, and the two across it 1.79 each on average; O3's p orbital along the axis of Vzz holds 1.39 electrons, and the two across it 1.79 each on average. These counts move charge from anions to cations, so they compare only between sites with like neighbours, and to about 0.03 electron. In our tests such counts followed large changes of a gradient, but not always those of about 10%.", "Where the asymmetry is near 1, Vzz's sign and axis say little."]}, "run_times": {"this_property": ["Our DFT code, r²SCAN single point with electric field gradients (44 atoms, 72 k-points): 16 s on 16 vCPUs (AMD EPYC).", "Our DFT code, r²SCAN single point (44 atoms, 72 k-points): 26 s on 16 vCPUs (AMD EPYC).", "Together these used 11 vCPU-minutes."]}}